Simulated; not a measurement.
{"reaction": "[Hf(OH)₆]²⁻ + C₄H₆O₅ ⇌ [Hf(C₄H₃O₅)(OH)₃]²⁻ + 3 H₂O", "what": "Exchange of hydroxide, oxide or water for C₄H₆O₅, to give Hf(IV) with 1 × L-malate, at a net charge of −2", "ligand": {"name": "L-malate", "as_a_neutral_molecule": "C₄H₆O₅", "SMILES_without_its_movable_protons,_and_with_its_donors_numbered": "[O-:1][C@@H](CC([O-:4])=[O:5])C([O-:2])=[O:3]"}, "about": "An equilibrium in water at 25 °C and infinite dilution, of the sort that decides what wet etches, cleans and polishes dissolve and keep in solution. A complex here has one central atom, and is given in its lowest form found, with whatever number of bound waters that has. Ions and ligands are crossed to fill series, so many of these species would really precipitate, polymerise or react further, or form too slowly to be seen, and none of that is considered.", "series": ["Exchange of hydroxide, oxide or water for C₄H₆O₅, to give M(IV) with 1 × L-malate, at a net charge of −2", "Exchange of hydroxide, oxide or water for L, with a charge of 0, to give Hf(IV) with 1 × L, at a net charge of −2", "Exchange of hydroxide, oxide or water for C₄H₆O₅, to give Hf(IV) with n × L-malate, at a net charge of −2", "Exchange of hydroxide, oxide or water for C₄H₆O₅, to give Hf(IV) with 1 × L-malate, at a net charge of q"], "method": {"solvent": "There are two models of the water, both inside a continuum. The fuller one gives each solute 12 explicit outer waters, beyond any that are bound to its centre. The other has no outer waters. The continuum has no hydrogen bonds, and hydrates small or highly charged ions too weakly, so without outer waters a reaction that neutralises charge is often too favourable by many powers of ten.", "structures": "The learned potential OrbMol-v2, with a cheap continuum and corrections from DFT, searched the number of bound waters, the donors, the protons' places, the shape and the conformation. The lowest forms were then relaxed in B3LYP-D4 by PySCF, in C-PCM water with SMD's radii, with def2-SVP on H to F, def2-TZVP on heavier atoms (less the main groups' f functions), and diffuse functions on N, chalcogens and halogens. They were ranked by their free energy in ωB97M-V, the main method, less 8 kJ/mol for each bound water, which is our estimate of its gain from outer waters. The lowest was given outer waters, as were any close second and any likely form with one or two more bound waters, which may last only among outer ones. The lowest of those was then taken, by that method and the potential's vibrations, or by DFT's own where those were in doubt. It's used in every method. The model with no outer waters uses the form from which that cluster was begun, which needn't be its own lowest. Except under its clusters, a species is described below as it is with no outer waters.", "outer_waters": "The learned potential searched about 250 arrangements of the outer waters on that form, and B3LYP-D4 relaxed the whole of the likeliest cluster in which the solute keeps its protons and ligands. Its vibrations are from one-sided differences of DFT's forces, less the potential's estimate of their anharmonic error. A solute X has the chemical potential of X(H₂O)₁₂, less that of (H₂O)₁₂ at a twelfth of the liquid's concentration. One minimum so stands for the liquid's many arrangements. Bound waters may come off as it relaxes, which leaves more than 12 outer ones, and those further ones are subtracted at water's own chemical potential. The solute's conformation isn't searched again among the waters, so it may keep an inner hydrogen bond that they would really open. A free ligand, or an ion with only water's ligands, usually has the mean of two or three independent searches. Any CCSD(T) value with outer waters is ωB97M-V's, plus what CCSD(T) changes in the reaction without them, in which each proton is for this counted as H₃O⁺ less H₂O. There is none if a species has another form among the waters.", "free_energies": "All methods share the terms for nuclear motion: a rigid rotor with B3LYP-D4's unscaled harmonic vibrations, from differences of its forces, with Grimme's free-rotor entropy for modes under about 100 cm⁻¹. Small imaginary wavenumbers, which waters' nearly free turns often give, count as real. The terms include the spin's multiplicity and the symmetry number, which for a complex and its clusters is that of its donors on the nearest ideal polyhedron, halved if it's chiral and its ligand isn't. A linear complex has the whole molecule's, if that is larger. Other forms, conformers and orbital degeneracy aren't counted. Solutes are at 1 mol/L, and water is the pure liquid.", "stand_ins": "So it searched again, with a closed-shell element standing in for the centre, for the forms and outer waters of [Hf(OH)₆]²⁻, and for the forms and outer waters of [Hf(C₄H₃O₅)(OH)₃]²⁻. DFT relaxed both results with the real element, and the second was taken if it was clearly lower or a new form.", "energies": "Final energies are single points by PySCF, in the def2-TZVPD basis with density fitting, in SMD's continuum of water at 25 °C, with SMD18's radii for Br and I and at least 2 Å for each metal. Elements past Kr have def2's scalar-relativistic core potentials, and there is no other relativity, no spin–orbit coupling and no counterpoise correction. The second continuum is C-PCM, with 1.2 times the van der Waals radii (1.32 Å for H, and at least 2.4 Å for metals) and no surface tensions. The values in a vacuum are on the same structures. There most ions with two or more negative charges don't bind their last electrons, which only the basis holds in. CCSD(T) is a composite estimate of its basis limit in a vacuum, with ωB97M-V's solvation energy added: Hartree–Fock in quadruple zeta, MP2's correlation extrapolated from triple and quadruple zeta (both by PySCF), and Psi4's DLPNO-CCSD(T) less its local MP2 in triple zeta, with its normal cut-offs, but for a tight one on pairs and looser ones on triples. The bases are jun-cc-pV(n+d)Z for H, B to F and Al to Cl, cc-pwCVnZ for the d block, and aug-cc-pwCVnZ less its highest diffuse shell for the heavier p block, with core potentials from Cu on. The d block's outer cores and the heavier p block's d shells are correlated, and other cores are frozen. On 14 small reactions of ours, the local approximation was 0.014 eV (0.6% of their mean size) from canonical CCSD(T) on average, and at most 0.04 eV (3%), and bound every complex a little too weakly.", "water": "With outer waters, a water molecule's chemical potential is the step from (H₂O)₁₂ to (H₂O)₁₃, by the means of about 16 searches of each. Without them, it's that of one molecule in the continuum, at 55.34 mol/L.", "properties": "Charges, spins and Wiberg's bond orders are of ωB97M-V's orbitals in SMD, in intrinsic atomic orbitals that are built on the free atoms' Hartree–Fock orbitals. The frontier levels are that calculation's too, where the lowest empty one is often a diffuse state, and the dipole is about the centre of mass.", "tests": "Of 464 species that were searched again with twice the starts, 13 came out over 14 kJ/mol lower with outer waters, which is 2.5 powers of ten in a constant, and 13 as much higher. The largest fall was 25 kJ/mol. Of 925 searches of outer waters on ions that had several, 1 ended over 25 kJ/mol above their middle one, or the lower of two. Such a stray is left out, but wouldn't be noticed in a complex with a ligand, which nearly always has only one. In 189 reactions with no outer waters, ωB97M-V/def2-QZVPPD was 2.9 kJ/mol from the main method on average (4.2% of their free energies' mean size). In 189 reactions with no outer waters, ωB97M-V by Psi4 was 0.9 kJ/mol from the main method on average (1.3% of their free energies' mean size).", "runs": "The runs below include those on rival forms, whose warnings needn't apply to the forms that are used."}, "doubts": ["Some of these results are doubtful; see the notes after them."], "results": [{"model": "with 12 outer waters", "equation": "[Hf(OH)₆]²⁻ + C₄H₆O₅ ⇌ [Hf(C₄H₃O₅)(OH)₃]²⁻ + 3 H₂O", "known_error": "We found too few measured constants of this sort to check it. As a rough guide, this is the check of our binding constants. Against 553 binding constants that were measured, or follow from measured constants, ωB97M-V's values with 12 outer waters were 2.5 powers of ten off on average (50% of their mean size), with a mean error of +1.8.", "scatter": "Independent searches of one solute's outer waters scatter by about 6 kJ/mol, which here is a standard deviation of about 1.3 in the value.", "log₁₀ K of exchange": {"ωB97M-V": 13.8, "PBE0-D3(BJ)": 15.4, "r²SCAN-D4": 12.2, "CCSD(T)": 14.8}, "agreement": "The 4 methods agree in sign, and span 3.2, or 23% of ωB97M-V's value. They share the structures and the model of the water, whose errors aren't in that spread."}, {"model": "with no outer waters", "equation": "[Hf(OH)₆]²⁻ + C₄H₆O₅ ⇌ [Hf(C₄H₃O₅)(OH)₃]²⁻ + 3 H₂O", "known_error": "We found too few measured constants of this sort to check it. As a rough guide, this is the check of our binding constants. Against 553 binding constants that were measured, or follow from measured constants, ωB97M-V's values with no outer waters were 9.3 powers of ten off on average (185% of their mean size), with a mean error of +9.3.", "log₁₀ K of exchange": {"ωB97M-V": 24.3, "PBE0-D3(BJ)": 25.9, "r²SCAN-D4": 24.5, "LC-ωPBE-D3(BJ)": 25.8, "CCSD(T)": 25.3}, "agreement": "The 5 methods agree in sign, and span 1.6, or 7% of ωB97M-V's value. They share the structures and the model of the water, whose errors aren't in that spread.", "in_another_continuum": {"ωB97M-V in C-PCM": 26.7}}], "free_energy's_parts_kJ_per_mol": {"ωB97M-V energy in a vacuum": -229.1, "ωB97M-V SMD solvation": 126.8, "B3LYP-D4 nuclear motion, with spin and symmetry": -36.1, "total with no outer waters": -138.5, "ωB97M-V change to the model with outer waters": 59.8, "total with 12 outer waters": -78.7}, "species": [{"species": "[Hf(OH)₆]²⁻", "spin": "singlet", "coordination_number": 6, "shape": "octahedral", "bonds_to_the_centre": [{"donor": "OH", "B3LYP-D4_lengths_Å": [2.108, 2.112, 2.114, 2.118, 2.126, 2.126], "ωB97M-V_bond_orders": [0.65, 0.64, 0.63, 0.62, 0.61, 0.61]}], "ωB97M-V_charges_e": {"Hf": 1.63, "OH, on average": -0.6}, "most_positive_proton": {"on": "O", "ωB97M-V_charge_e": 0.374, "B3LYP-D4_bond_length_Å": 0.967}, "ωB97M-V_levels_eV": {"highest filled": -9.742, "lowest empty": 0.902}, "ωB97M-V_dipole_D": 4.45, "ωB97M-V_SMD_solvation_energy_kJ_per_mol": -929.7, "CCSD_T1_diagnostic": 0.016, "B3LYP-D4_zero_point_energy_kJ_per_mol": 187.4, "B3LYP-D4_symmetric_stretch_of_the_bonds_to_the_centre_cm⁻¹": 537, "symmetry_number": 24, "searched": {"relaxations by the learned potential": 528, "constitutions ranked by DFT": 17, "forms that DFT began to relax": 11}, "its_clusters_with_outer_waters": [{"hydrogen_bonds_given_to_the_outer_waters": 6, "hydrogen_bonds_taken_from_them": 11, "ωB97M-V_charge_on_them_e": -0.8, "B3LYP-D4_bonds_to_the_centre_Å": {"OH": [2.093, 2.116, 2.118, 2.132, 2.136, 2.139]}, "ωB97M-V_chemical_potential_less_that_with_no_outer_waters_kJ_per_mol": -43.4}, {"hydrogen_bonds_given_to_the_outer_waters": 4, "hydrogen_bonds_taken_from_them": 11, "ωB97M-V_charge_on_them_e": -0.84, "B3LYP-D4_bonds_to_the_centre_Å": {"OH": [2.063, 2.105, 2.118, 2.138, 2.14, 2.162]}, "ωB97M-V_chemical_potential_less_that_with_no_outer_waters_kJ_per_mol": -56.5}, {"hydrogen_bonds_given_to_the_outer_waters": 4, "hydrogen_bonds_taken_from_them": 11, "ωB97M-V_charge_on_them_e": -0.83, "B3LYP-D4_bonds_to_the_centre_Å": {"OH": [2.102, 2.112, 2.114, 2.127, 2.134, 2.139]}, "ωB97M-V_chemical_potential_less_that_with_no_outer_waters_kJ_per_mol": -53.1}]}, {"species": "C₄H₆O₅", "spin": "singlet", "the_ligands'_movable_protons_are_on": {"alcohol O": 1, "carboxyl O (like atom 4)": 1, "carboxyl O (like atom 2)": 1}, "most_positive_proton": {"on": "O", "ωB97M-V_charge_e": 0.433, "B3LYP-D4_bond_length_Å": 0.977}, "ωB97M-V_most_negative_donor's_charge_e": -0.63, "ωB97M-V_levels_eV": {"highest filled": -10.602, "lowest empty": 0.84}, "ωB97M-V_dipole_D": 5.03, "ωB97M-V_SMD_solvation_energy_kJ_per_mol": -75.2, "CCSD_T1_diagnostic": 0.0148, "B3LYP-D4_zero_point_energy_kJ_per_mol": 286.2, "symmetry_number": 1, "searched": {"relaxations by the learned potential": 220, "constitutions ranked by DFT": 2, "forms that DFT began to relax": 5}, "its_clusters_with_outer_waters": [{"hydrogen_bonds_given_to_the_outer_waters": 3, "hydrogen_bonds_taken_from_them": 4, "ωB97M-V_charge_on_them_e": 0.13, "ωB97M-V_chemical_potential_less_that_with_no_outer_waters_kJ_per_mol": -12.7}, {"hydrogen_bonds_given_to_the_outer_waters": 2, "hydrogen_bonds_taken_from_them": 4, "ωB97M-V_charge_on_them_e": 0.09, "ωB97M-V_chemical_potential_less_that_with_no_outer_waters_kJ_per_mol": -6.0}, {"hydrogen_bonds_given_to_the_outer_waters": 3, "hydrogen_bonds_taken_from_them": 6, "ωB97M-V_charge_on_them_e": 0.03, "ωB97M-V_chemical_potential_less_that_with_no_outer_waters_kJ_per_mol": -4.9}]}, {"species": "[Hf(C₄H₃O₅)(OH)₃]²⁻", "spin": "singlet", "coordination_number": 6, "shape": "distorted octahedral", "opposite_each_other": ["OH and alcohol O of C₄H₃O₅", "OH and carboxyl O (like atom 2) of C₄H₃O₅", "OH and carboxyl O (like atom 4) of C₄H₃O₅"], "bonds_to_the_centre": [{"donor": "alcohol O of C₄H₃O₅", "B3LYP-D4_lengths_Å": [2.081], "ωB97M-V_bond_orders": [0.63]}, {"donor": "carboxyl O (like atom 4) of C₄H₃O₅", "B3LYP-D4_lengths_Å": [2.237], "ωB97M-V_bond_orders": [0.39]}, {"donor": "carboxyl O (like atom 2) of C₄H₃O₅", "B3LYP-D4_lengths_Å": [2.261], "ωB97M-V_bond_orders": [0.37]}, {"donor": "OH", "B3LYP-D4_lengths_Å": [2.042, 2.046, 2.05], "ωB97M-V_bond_orders": [0.77, 0.76, 0.74]}], "ωB97M-V_charges_e": {"Hf": 1.66, "C₄H₃O₅": -2.08, "OH, on average": -0.53}, "most_positive_proton": {"on": "O", "ωB97M-V_charge_e": 0.388, "B3LYP-D4_bond_length_Å": 0.967}, "ωB97M-V_levels_eV": {"highest filled": -9.241, "lowest empty": 0.893}, "ωB97M-V_dipole_D": 6.14, "ωB97M-V_SMD_solvation_energy_kJ_per_mol": -785.8, "CCSD_T1_diagnostic": 0.0167, "B3LYP-D4_zero_point_energy_kJ_per_mol": 291.7, "symmetry_number": 1, "searched": {"relaxations by the learned potential": 528, "constitutions ranked by DFT": 64, "forms that DFT began to relax": 18}, "other_forms": [{"form": "[Hf(C₄H₃O₅)(OH)₃(H₂O)]²⁻", "spin": "singlet", "shape": "octahedral", "donors": {"alcohol O of C₄H₃O₅": 1, "carboxyl O (like atom 2) of C₄H₃O₅": 1, "OH": 3, "H₂O": 1}, "free_energy_above_it_with_no_outer_waters_kJ_per_mol": {"ωB97M-V": 20.3, "PBE0-D3(BJ)": 18.0, "r²SCAN-D4": 15.4, "LC-ωPBE-D3(BJ)": 23.0}}, {"form": "[Hf(C₄H₃O₅)(OH)₃(H₂O)]²⁻", "spin": "singlet", "shape": "octahedral", "donors": {"alcohol O of C₄H₃O₅": 1, "carboxyl O (like atom 4) of C₄H₃O₅": 1, "OH": 3, "H₂O": 1}, "free_energy_above_it_with_no_outer_waters_kJ_per_mol": {"ωB97M-V": 28.2, "PBE0-D3(BJ)": 25.7, "r²SCAN-D4": 23.2, "LC-ωPBE-D3(BJ)": 29.8}}], "B3LYP-D4_harmonic_wavenumbers_cm⁻¹": "42 64 77 104 112 141 154 168 178 186 209 217 220 236 253 285 348 366 407 421 443 476 502 514 519 544 561 606 697 713 847 877 910 973 1029 1120 1205 1275 1316 1337 1376 1395 1416 1595 1629 3017 3052 3107 3839 3840 3849", "B3LYP-D4_atoms_Å": "Hf 0.000 0.000 0.000; O 0.205 1.816 -0.995; C -0.697 2.816 -0.611; C -2.040 2.671 -1.351; C -2.744 1.323 -1.201; O -2.111 0.346 -0.656; O -3.910 1.213 -1.628; C -0.921 2.750 0.915; O -1.407 3.713 1.532; O -0.591 1.629 1.453; H -0.299 3.822 -0.837; H -2.742 3.462 -1.046; H -1.859 2.814 -2.429; O 0.176 -1.300 -1.570; O -0.711 -1.261 1.452; O 1.958 -0.115 0.567; H -0.538 -1.428 -2.209; H -1.230 -0.986 2.219; H 2.637 0.482 0.227", "forms_compared_with_outer_waters": {"about": "Each is from its own search, and as DFT left it. Their free energies are by ωB97M-V and the learned potential's vibrations, and are unsure by about 10 kJ/mol. ", "forms": [{"form": "[Hf(C₄H₃O₅)(OH)₃]²⁻", "spin": "singlet", "shape": "octahedral", "donors": {"alcohol O of C₄H₃O₅": 1, "carboxyl O (like atom 4) of C₄H₃O₅": 1, "carboxyl O (like atom 2) of C₄H₃O₅": 1, "OH": 3}, "free_energy_kJ_per_mol": 0}, {"form": "[Hf(C₄H₃O₅)(OH)₃(H₂O)]²⁻", "spin": "singlet", "shape": "octahedral", "donors": {"alcohol O of C₄H₃O₅": 1, "carboxyl O (like atom 2) of C₄H₃O₅": 1, "OH": 3, "H₂O": 1}, "free_energy_kJ_per_mol": 7}]}, "its_clusters_with_outer_waters": [{"hydrogen_bonds_given_to_the_outer_waters": 2, "hydrogen_bonds_taken_from_them": 9, "ωB97M-V_charge_on_them_e": -0.59, "B3LYP-D4_bonds_to_the_centre_Å": {"alcohol O of C₄H₃O₅": [2.1], "carboxyl O (like atom 4) of C₄H₃O₅": [2.194], "carboxyl O (like atom 2) of C₄H₃O₅": [2.273], "OH": [2.016, 2.046, 2.1]}, "ωB97M-V_chemical_potential_less_that_with_no_outer_waters_kJ_per_mol": -26.2}], "the_first_cluster's_B3LYP-D4_atoms_Å": "Hf 0.000 0.000 0.000; O 0.049 1.716 -1.209; C -0.461 2.874 -0.603; C -1.994 2.939 -0.730; C -2.739 1.685 -0.287; O -2.069 0.703 0.198; O -3.979 1.642 -0.414; C -0.027 2.910 0.873; O -0.073 3.977 1.517; O 0.355 1.786 1.360; H -0.048 3.781 -1.077; H -2.400 3.794 -0.167; H -2.254 3.111 -1.787; O -0.393 -1.273 -1.513; O -0.625 -1.136 1.651; O 1.995 -0.442 0.104; H -1.223 -1.316 -2.041; H 0.035 -1.732 2.034; H 2.318 -1.085 -0.552; O 0.383 1.324 4.141; H -0.432 0.778 4.175; H 0.483 1.503 3.179; O -2.819 -1.315 -2.864; H -3.018 -2.143 -3.325; H -3.475 -1.268 -2.121; O -2.000 -0.080 3.666; H -2.442 -0.788 4.156; H -1.534 -0.521 2.899; O -0.827 3.861 4.170; H -0.519 4.009 3.246; H -0.388 3.009 4.391; O -3.138 2.448 3.244; H -2.403 3.003 3.584; H -2.803 1.531 3.350; O 2.017 -2.096 -2.376; H 2.025 -3.014 -2.683; H 1.069 -1.889 -2.152; O 2.493 2.258 -2.214; H 1.578 2.055 -1.882; H 3.053 2.118 -1.418; O 3.757 1.584 0.212; H 4.649 1.212 0.146; H 3.146 0.797 0.223; O -2.915 -2.519 1.082; H -2.649 -3.332 0.628; H -2.064 -2.042 1.269; O -4.510 -1.099 -0.717; H -3.960 -1.566 -0.044; H -4.388 -0.141 -0.523; O 3.096 0.062 -3.819; H 2.879 0.837 -3.249; H 2.720 -0.711 -3.345; O -1.024 6.322 0.427; H -0.614 7.015 0.966; H -0.675 5.478 0.799"}], "notes_on_the_results": {"doubts": ["[Hf(OH)₆]²⁻: In a cluster with outer waters: It has an imaginary wavenumber of 114i cm⁻¹, which was counted as real, so it may not be a minimum."]}, "run_times": ["a search by a learned potential (OrbMol-v2, with a cheap continuum), with single points by B3LYP-D4 in C-PCM water in PySCF, 2 runs (3 to 13 atoms): 18 to 132 s each on 8 vCPUs (AMD EPYC).", "relaxation of the likeliest forms by B3LYP-D4 in C-PCM water, in PySCF, 6 runs (13 to 25 atoms): 139 to 1,219 s each on 8 vCPUs (AMD EPYC, Intel Xeon).", "a search by a learned potential (OrbMol-v2, with a cheap continuum), with single points and forces by B3LYP-D4 in C-PCM water in PySCF (19 atoms): 246 s on 8 vCPUs (AMD EPYC).", "a search by a learned potential (OrbMol-v2, with a cheap continuum and a closed-shell stand-in for the centre), with single points by B3LYP-D4 in C-PCM water in PySCF (13 atoms): 66 s on 8 vCPUs (Intel Xeon).", "a search by a learned potential (OrbMol-v2, with a cheap continuum and a closed-shell stand-in for the centre), with single points and forces by B3LYP-D4 in C-PCM water in PySCF (19 atoms): 197 s on 8 vCPUs (AMD EPYC).", "relaxation of the likeliest forms by B3LYP-D4 in C-PCM water, in PySCF (3 atoms): 17 s on 4 vCPUs (AMD EPYC).", "vibrations by B3LYP-D4 in C-PCM water, in PySCF (3 atoms): 5 s on 4 vCPUs (AMD EPYC).", "def2-TZVPD single points in PySCF, in four functionals in SMD water, and in ωB97M-V also in C-PCM and a vacuum, 14 runs (3 to 22 atoms): 11 to 1,389 s each on 4 vCPUs (AMD EPYC, Intel Xeon).", "vibrations by B3LYP-D4 in C-PCM water, in PySCF, 5 runs (13 to 22 atoms): 137 to 1,014 s each on 16 vCPUs (AMD EPYC, Intel Xeon).", "a search for forms with more bound waters by a learned potential (OrbMol-v2, with a cheap continuum), with single points by B3LYP-D4 in C-PCM water in PySCF, 2 runs (19 to 28 atoms): 61 to 160 s each on 8 vCPUs (AMD EPYC).", "a search of outer waters by a learned potential (OrbMol-v2, with a cheap continuum), 8 runs (49 to 58 atoms): 453 to 1,216 s each on 32 vCPUs (AMD EPYC, Intel Xeon).", "relaxation with outer waters by B3LYP-D4 in C-PCM water, in PySCF, 11 runs (49 to 55 atoms): 525 to 1,575 s each on 16 vCPUs (AMD EPYC, Intel Xeon).", "a search of outer waters by a learned potential (OrbMol-v2, with a cheap continuum), with a closed-shell stand-in for the centre, 5 runs (49 to 58 atoms): 694 to 1,576 s each on 32 vCPUs (AMD EPYC, Intel Xeon).", "vibrations with outer waters by B3LYP-D4 in C-PCM water, in PySCF, 15 runs (49 to 55 atoms): 1,106 to 3,094 s each on 32 vCPUs (AMD EPYC, Intel Xeon).", "def2-TZVPD single points in PySCF, in three functionals in SMD water, 6 runs (49 to 51 atoms): 850 to 992 s each on 16 vCPUs (AMD EPYC, Intel Xeon).", "a search by a learned potential (OrbMol-v2, with a cheap continuum), with single points by B3LYP-D4 in C-PCM water in PySCF (15 atoms): 135 s on 16 vCPUs (AMD EPYC).", "a search by a learned potential (OrbMol-v2, with a cheap continuum), with single points and forces by B3LYP-D4 in C-PCM water in PySCF (31 atoms): 908 s on 16 vCPUs (AMD EPYC).", "a search by a learned potential (OrbMol-v2, with a cheap continuum and a closed-shell stand-in for the centre), with single points and forces by B3LYP-D4 in C-PCM water in PySCF (31 atoms): 901 s on 16 vCPUs (AMD EPYC).", "def2-TZVPD single points in PySCF, in three functionals in SMD water, 2 runs (55 to 58 atoms): 850 to 1,023 s each on 32 vCPUs (AMD EPYC, Intel Xeon).", "relaxation with outer waters by B3LYP-D4 in C-PCM water, in PySCF, 2 runs (58 atoms): 982 to 1,336 s each on 32 vCPUs (AMD EPYC, Intel Xeon)."]}